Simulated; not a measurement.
{"formula": "PuIF", "space_group": "P4/nmm", "property": "orbital make-up of the electronic states", "method": {"name": "r²SCAN+rVV10, with Löwdin's projections of the states", "program": "our DFT code", "known_error": "In our tests on 61 crystals, our DFT code and VASP agreed within 0.05 eV on a centre and 1 point on a share nine times in ten, but another choice of orbitals often changes a share by 10 to 60% of itself, and typically moves a centre by 0.1 eV, or by 0.3 for an early metal's d and 0.7 for a metal's p."}, "notes": ["Our DFT code projects the states on free atoms' orbitals, made orthogonal by Löwdin's method, and our own script averages over energy, so counts and shares are approximate.", "A shell's centre is the mean energy of the middle 80% of its filled states, over all its element's atoms, and its marks are the means around their 10% and 90% points. Its count includes its share of the bonds, so a formally empty shell has one too.", "What a shell has below the lowest energy that is counted, as in the 2s bands of N, O and F, is left out, so its count can be short.", "Energies are from the Fermi level, and states are counted down to −12 eV. A shell may have gaps between its marks, so its centre is a mean and needn't be a level. Weight in a distant band can pull a mark far out, and the centre too.", "In reality the 5f states of Pu are much changed by spin–orbit coupling and by correlation, which are left out, so their figures are only a rough guide.", "Densities of states are of both spins, and are converged to about 5%, except beside narrow peaks and in dips. Those at the Fermi level are averaged over about 0.1 eV, so beside a steep edge they take in its tail.", "The rest of the states lies in shells that aren't named, such as most elements' outer s, or in no orbital, as between the atoms. Most metals' empty p shells aren't projected on, so their neighbours' counts and shares take in part of that weight.", "The d shell of Pu is wide enough to take in part of the neighbours' states, so its weight in the filled states and at the Fermi level can be too high.", "These states are calculated without spin–orbit coupling, which would split I 5p.", "The remaining notes are on the crystal's structure and ground state.", "A partly filled 5f shell has several states in r²SCAN, and a calculation can end in one that is up to 0.1 eV per atom above the lowest, with another gap and another ranking of the magnetic orders. In our tests, r²SCAN's volumes for metals with moments on plutonium ran from 6% too small to 10% too large.", "The ground state's moments on plutonium are the spins alone, without the orbital moments that spin–orbit coupling brings. The real moments on plutonium, and their order, may be quite different, and in many such metals they vanish.", "DFT can miss strong correlation in the 5f bands of plutonium, so the real states at the Fermi level may be quite different.", "Without a U, r²SCAN+rVV10 can turn an insulating oxide or halide with moments into a metal.", "r²SCAN+rVV10 can give a metal moments that are too large, or that the real one lacks, and can choose the wrong order."], "caution": "The crystal's structure or ground state is in some doubt; see the notes after the results.", "values": {"filled_shells": {"Pu 6d": {"electrons_per_atom": 1.1, "centre_eV": -6.01, "lower_mark_eV": -8.5, "upper_mark_eV": -1.2}, "Pu 5f": {"electrons_per_atom": 5.9, "centre_eV": -0.45, "lower_mark_eV": -0.9, "upper_mark_eV": 0.0}, "I 5p": {"electrons_per_atom": 5.1, "centre_eV": -5.17, "lower_mark_eV": -6.4, "upper_mark_eV": -4.2}, "F 2p": {"electrons_per_atom": 5.5, "centre_eV": -8.2, "lower_mark_eV": -8.6, "upper_mark_eV": -7.4}}, "states_at_the_fermi_level_per_eV_per_atom": null, "mean_states_per_eV_per_atom_in_ranges_from_the_fermi_level": {"−1.5 to 0 eV": 1.33, "−0.3 to 0 eV": 3.12, "0 to 0.3 eV": 0.17, "0 to 1.5 eV": 0.4}, "shares_at_the_fermi_level_percent": {"Pu 5f": 95, "Pu 6d": 3, "I 5p": 1, "the rest": 1}, "states_at_the_fermi_level_per_eV_per_atom_of_its_element": null}, "structure": {"origin_choice": 2, "cell": {"a": 4.284, "c": 7.818}, "sites": [["Pu", "2c", 0.25, 0.25, 0.1796], ["I", "2c", 0.25, 0.25, 0.6521], ["F", "2a", 0.75, 0.25, 0]], "relaxed_in": "r²SCAN+rVV10", "starting_structure": "a calculated one from the Alexandria database"}, "ground_state": {"method": "r²SCAN+rVV10", "program": "our DFT code", "energy_above_hull_meV_per_atom": 31, "magnetic_order": "antiferromagnetic", "kind_of_order_is_decided_in_this_method": false}, "notes_on_the_results": {"notes": ["No value is given for the states at the Fermi level, since the states vary too steeply with energy there for an average to describe them.", "Within 1.5 eV of the Fermi level the density of states, per eV and atom and averaged over about 0.1 eV, is highest (4.11) at −0.75 eV. It stays above half of that from −0.83 to −0.63 eV. Unaveraged, it is under 0.002, as in a gap or a very light band, from about −3.85 to −0.85 eV.", "The remaining notes are on the crystal's structure and ground state.", "The crystal's relaxation moved far from the starting structure.", "The crystal's strongest bonds, judged by their lengths, formed layers before its relaxation, and now form a three-dimensional network.", "The magnetic order is undecided, since the lowest states are too close to rank with confidence."]}, "run_times": {"this_property": ["Our DFT code, r²SCAN+rVV10 single point with density of states (12 atoms, 192 k-points, 1,125-point k-mesh for the density of states, spin-polarised): 65 s on 16 vCPUs (Intel Xeon)."]}}